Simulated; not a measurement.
{"formula": "C12H9ClN4O3", "space_group": "Cc", "property": "band gap", "method": {"name": "HSE06, without phonons or spin–orbit coupling, but for the values that name the coupling", "program": "dft", "known_error": ""}, "notes": ["HSE06's band edges were sought on its k-mesh, at points where the ground state's bands lie at or near their edges, and where its own levels pointed to a narrower gap. So a place that symmetry doesn't fix is usually taken from those bands, and is only rough.", "Coordinates of k are in the reciprocal axes of the conventional cell."], "structure": {"cell": {"a": 4.529, "b": 24.606, "c": 11.122, "beta": 95.46}, "sites": [["C", "4a", 0, 0.0011, 0], ["C", "4a", 0.0257, 0.271, 0.9328], ["C", "4a", 0.0298, 0.0555, 0.0344], ["C", "4a", 0.0501, 0.256, 0.7181], ["C", "4a", 0.1898, 0.0888, 0.9626], ["C", "4a", 0.2194, 0.3139, 0.9296], ["C", "4a", 0.2442, 0.2988, 0.7145], ["C", "4a", 0.275, 0.0124, 0.8403], ["C", "4a", 0.3121, 0.0674, 0.8635], ["C", "4a", 0.3329, 0.3283, 0.8203], ["C", "4a", 0.4102, 0.4221, 0.644], ["C", "4a", 0.4414, 0.2581, 0.3271], ["H", "4a", 0.2207, 0.1314, 0.9851], ["H", "4a", 0.2827, 0.337, 1.0109], ["H", "4a", 0.3276, 0.1066, 0.2018], ["H", "4a", 0.3256, 0.3103, 0.6299], ["H", "4a", 0.3751, 0.0069, 0.2663], ["H", "4a", 0.4362, 0.093, 0.8071], ["H", "4a", 0.4367, 0.2398, 0.5164], ["H", "4a", 0.4804, 0.2666, 0.137], ["H", "4a", 0.5395, 0.3993, 0.8849], ["O", "4a", 0.1437, 0.3148, 0.4266], ["O", "4a", 0.157, 0.4301, 0.6702], ["O", "4a", 0.1628, 0.3269, 0.2342], ["N", "4a", 0.0326, 0.1303, 0.3201], ["N", "4a", 0.1063, 0.1101, 0.2111], ["N", "4a", 0.1201, 0.0202, 0.4075], ["N", "4a", 0.238, 0.3024, 0.3292], ["Cl", "4a", 0.3085, 0.4551, 0.0831]], "relaxed_in": "r²SCAN+rVV10", "starting_structure": "a measured one from the Crystallography Open Database"}, "values": {"band_gap_eV": 2.87, "gap_type": "direct", "valence_top_at": "near k = (0.5, 0.06, −0.25)", "conduction_bottom_at": "near k = (0.5, 0.06, −0.25)", "least_direct_gap_eV": 2.87, "band_gap_with_spin_orbit_eV": 2.87}, "ground_state": {"method": "r²SCAN+rVV10", "program": "dft", "energy_above_hull_meV_per_atom": 389, "band_gap_eV": 2.16, "magnetic_order": "none"}, "notes_on_the_results": {"notes": ["The valence bands are as high at the zone-boundary point k = (0.5, 0.5, 0), to within 0.01 eV.", "The conduction bands are as low at the zone-boundary point k = (0.5, 0.5, −0.5), to within 0.01 eV.", "Spin–orbit coupling doesn't change the gap in r²SCAN on this structure, and so is taken not to change HSE06's."]}, "run_times": {"this_property": ["HSE06 single point with band energies (58 atoms, 20 k-points, bands at 5 k-points): 52 s on 32 vCPUs (Intel Xeon).", "r²SCAN single point, 2 runs (58 atoms): 11 s (20 k-points) and 16 s (81 k-points) on 16 vCPUs (AMD EPYC).", "r²SCAN single point with band energies, 3 runs (58 atoms, 20 k-points): from 20 s (bands at 65 k-points) to 34 s (bands at 71 k-points) on 16 vCPUs (AMD EPYC), summing to 76 s.", "r²SCAN+SOC single point with band energies (58 atoms, 20 k-points, with a search for the band edges over many further k-points): 5.0 min on 16 vCPUs (Intel Xeon).", "Together these used 2.3 vCPU-hours.", "Of these, the runs added for a study of the band edges with spin–orbit coupling (methods run: r²SCAN, r²SCAN+SOC) used 1.8 vCPU-hours.", "A calculation may also rest on runs that weren't added for it."]}}